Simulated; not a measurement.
{"formula": "YbB6", "space_group": "Pm-3m", "property": "sound speeds, the Debye temperature, and rough estimates of the thermal conductivity", "method": {"name": "Christoffel's equation for sound, starting from the crystal as relaxed in revPBE+D3", "program": "dft", "run_in": "revPBE+D3", "by_quantity": ["Debye temperature, longitudinal speed of sound, transverse speed of sound: revPBE+D3, from the elastic constants"], "in_general": "The elastic constants, from strained cells in the ground state's own method, give the speeds and the Debye temperature. Cahill's model gives the conductivity of a glass, and Slack's formula a rough one for the crystal, with no scattering calculated and the anharmonicity guessed from Poisson's ratio. In our test on 51 measured crystals, with r²SCAN's elastic constants, Slack's was typically off by a factor of 2.6, either way. The ground state's own program gives the stresses. Our own scripts fit the elastic constants to them, and apply the published formulas."}, "values": {"longitudinal_sound_speed_of_a_polycrystal_in_km/s": 6.86, "shear_sound_speed_of_a_polycrystal_in_km/s": 3.83, "Debye_mean_of_the_sound_speeds_in_km/s": 3.85, "highest_sound_speed_in_any_direction_in_km/s": 8.93, "lowest_sound_speed_in_any_direction_in_km/s": 2.54, "acoustic_impedance_of_a_polycrystal_in_MRayl": 39.7, "Debye_temperature_from_the_elastic_constants_in_K": 538, "least_lattice_thermal_conductivity_at_300_K_by_Cahill's_model_in_W/(m_K)": 1.4, "lattice_thermal_conductivity_at_300_K_by_Slack's_formula_in_W/(m_K)": null}, "structure": {"cell": {"a": 4.084}, "sites": [["Yb", "1a", 0, 0, 0], ["B", "6f", 0.1998, 0.5, 0.5]], "relaxed_in": "revPBE+D3", "starting_structure": "a calculated one from the Materials Project"}, "notes_on_the_results": {"notes": ["Sound, from the elastic constants by the DFT code's revPBE+D3: in a polycrystal 6.86 km/s lengthwise and 3.83 in shear, from a bulk modulus of 159 GPa, a shear modulus of 84.9 GPa and a density of 5.80 g/cm³. Its acoustic impedance is 39.7 MRayl.", "The three waves' speeds in km/s are 8.93, 2.54 and 2.54 along a. Over all directions they range from 2.54 to 8.93.", "Debye temperature: 538 K, from a mean speed of 3.85 km/s, which is over the single crystal's directions and weights the slowest waves most.", "Cahill's model gives 1.40 W/(m K) at 300 K for the conductivity that its lattice would have as a glass, which is roughly the least that it could have.", "In revPBE+D3 it is a metal, whose electrons carry and scatter heat, so Slack's estimate is left out."]}, "run_times": {"this_calculation": ["revPBE+D3 relaxation in a fixed cell for the elastic constants, 2 runs (7 atoms, 17×17×17 k-mesh, 5 steps): 21 to 23 s each on 16 vCPUs (AMD EPYC)."]}}